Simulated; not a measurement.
{"formula": "CoNiB", "space_group": "Fmmm", "property": "Bader charges", "method": {"name": "r²SCAN, with Bader's analysis of the density", "program": "our DFT code", "known_error": "In our tests on over 100 crystals, our DFT code's and VASP's mean charges of an element differed by 0.01 e in the median, and by about 0.3 e at most, in perchlorates, where our DFT code's match a calculation with all the electrons."}, "notes": ["A Bader charge is not an oxidation state: in a salt it's usually smaller, and in an alloy it also counts how the atoms share the space.", "Our own script averages the atoms' charges, and gives any maximum of the density on a bond between two like atoms of a non-metal or metalloid to those atoms.", "Electrons between the atoms, as in an electride, count as an atom's unless the density has a maximum there.", "The remaining notes are on the crystal's structure and ground state.", "r²SCAN puts the magnetic metals Cr, Fe and Co too low in energy beside many of their compounds, so one that has been made can seem unstable, most of all where that element is among its competing phases.", "r²SCAN can give a metal moments that are too large, or that the real one lacks, and can choose the wrong order."], "values": {"mean_charges_e": {"Co": 0.23, "Ni": 0.06, "B": -0.28}, "mean_basin_volumes_Å3": {"Co": 9.4, "Ni": 9.5, "B": 6.9}}, "structure": {"cell": {"a": 4.196, "b": 7.092, "c": 6.925}, "sites": [["Co", "8i", 0, 0, 0.169], ["Ni", "8h", 0, 0.3329, 0], ["B", "8f", 0.25, 0.25, 0.25]], "relaxed_in": "r²SCAN", "starting_structure": "a calculated one, made by putting other elements into a structure from the Materials Project or the Crystallography Open Database and relaxing it with the learned potential PET-OMat"}, "ground_state": {"method": "r²SCAN", "program": "our DFT code", "energy_above_hull_meV_per_atom": 20, "magnetic_order": "antiferromagnetic"}, "run_times": {"this_property": ["Our DFT code, r²SCAN single point with Bader charges (12 atoms, 864 k-points, spin-polarised): 41 s on 16 vCPUs (AMD EPYC)."]}}